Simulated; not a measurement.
{"formula": "TiV3Zn2C2", "space_group": "P3m1", "property": "plasma frequency and Fermi velocity", "method": {"name": "r²SCAN", "program": "The DFT code and BoltzTraP2 26.3.1", "known_error": "In our tests on 28 metals, its plasma frequencies missed the measured ones by 13% in the median and were mostly too high, most of all in the magnets Fe and FeSn, at 1.7 and 2.6 times the measured."}, "notes": ["BoltzTraP2 interpolated the bands from 4754 irreducible k-points. The sums over the Fermi surface are at 300 K, without spin–orbit coupling. The plasma frequency is Drude's, unscreened. All electrons are taken to have one mean free path λ, which isn't calculated. Correlations that make electrons heavier are left out."], "structure": {"cell": {"a": 2.935, "c": 13.126}, "sites": [["Ti", "1a", 0, 0, 0], ["V", "1a", 0, 0, 0.336], ["V", "1b", "1/3", "2/3", 0.5001], ["V", "1b", "1/3", "2/3", 0.8268], ["Zn", "1a", 0, 0, 0.6635], ["Zn", "1b", "1/3", "2/3", 0.1714], ["C", "1c", "2/3", "1/3", 0.4182], ["C", "1c", "2/3", "1/3", 0.908]], "relaxed_in": "r²SCAN", "starting_structure": "a calculated one, made by putting other elements into a structure from the Materials Project or the Crystallography Open Database and relaxing it with the learned potential PET-OMat"}, "values": {"plasma_frequency_eV": 2.49, "rms_fermi_velocity_1e5_m_per_s": 2.14, "resistivity_times_mean_free_path_1e-16_ohm_m2": 18.9, "lowest_plasma_frequency_eV": 2.03, "highest_plasma_frequency_eV": 2.69, "resistivity_times_mean_free_path_along_best_axis_1e-16_ohm_m2": 16.4, "resistivity_times_mean_free_path_along_worst_axis_1e-16_ohm_m2": 27.5}, "ground_state": {"method": "r²SCAN", "program": "dft", "energy_above_hull_meV_per_atom": 45, "magnetic_order": "none"}, "notes_on_the_results": {"notes": ["The plasma frequency is 2.69 eV in the ab plane and 2.03 along c, with a root mean square of 2.49. On their own k-mesh, these sums have 0.63 states per eV and atom at the Fermi level.", "The resistivity times λ is 16.4 × 10⁻¹⁶ Ω m² in the ab plane and 27.5 along c, with a harmonic mean of 18.9."]}, "run_times": {"this_property": ["r²SCAN single point with band energies (8 atoms, 507 k-points, bands at 101 k-points): 20 s on 4 vCPUs (AMD EPYC).", "r²SCAN single point with band energies, 9 runs (8 atoms, 507 k-points): from 10 s (bands at 236 k-points) to 34 s (bands at 2,377 k-points) on 16 vCPUs (AMD EPYC), summing to 2.8 min.", "BoltzTraP2, band interpolation and Boltzmann transport, 4 runs (8 atoms, 6 bands): from 4 s (101 irreducible k-points) to 23 s (1,661 irreducible k-points) on 4 vCPUs (AMD EPYC), summing to 37 s.", "BoltzTraP2, band interpolation and Boltzmann transport (8 atoms, 6 bands, 4,754 irreducible k-points): 92 s on 32 vCPUs (AMD EPYC).", "Together these used 98 vCPU-minutes."]}}